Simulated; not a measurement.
{"formula": "WAl5", "space_group": "P6_322", "property": "Seebeck coefficient against doping and temperature", "of": {"carriers": "electrons"}, "method": {"name": "Boltzmann equation at a constant relaxation time, on r²SCAN's bands with spin–orbit coupling", "program": "The DFT code and BoltzTraP2 26.3.1", "known_error": "In our tests on six undoped semimetals at 300 K, it had the wrong sign in four, and missed the measured coefficients by 9 to 177 μV/K. In later tests with the DFT code on ScAs and WSi₂, whose bands overlap by over 1 eV, it had the right signs, and missed their small coefficients by up to 7 μV/K. Our only test on a doped crystal whose bands overlap by over 0.1 eV in r²SCAN was Cu₃SbSe₄, which is really a semiconductor, and there it missed measured coefficients by up to 340 μV/K. Our checks add no k-points between the lines that a note describes, so a value can occasionally be off by several times what they show, above all where many bands cross near an edge, as in a supercell."}, "notes": ["Each mass is that of one parabolic band with as many electrons and the same conductivity or Seebeck coefficient. Those are of the electrons alone, and count the undoped crystal's own among them.", "The values without an axis are for grains of all orientations side by side.", "While one sign of carrier conducts, the coefficient depends on how the relaxation time changes with energy, and not on its length. The second set of values has scattering in proportion to the density of states, which in doped crystals missed measurements by more, nearly always falling short, and sometimes had the wrong sign. Among undoped semimetals it had the measured sign in CoSi, NbP, NbAs, TaAs and ScAs, but on r²SCAN's bands not in Fe₂VAl.", "Doping only moves the Fermi level in the static crystal's bands, which is crude at 10²¹ per cm³. Phonon drag and polarons are left out, and whether the crystal can be so doped or so heated isn't calculated."], "caution": "Some of these results are doubtful; see the notes after them.", "structure": {"cell": {"a": 4.867, "c": 8.837}, "sites": [["W", "2c", "1/3", "2/3", 0.25], ["Al", "2b", 0, 0, 0.25], ["Al", "2d", "1/3", "2/3", 0.75], ["Al", "6g", 0.6625, 0, 0]], "relaxed_in": "r²SCAN", "starting_structure": "a calculated one from the Materials Project"}, "values": {"net_doping_per_cm3": [1e+18, 1e+19, 1e+20, 1e+21], "seebeck_coefficient_microvolt_per_K": {"300 K": [-1, -1, -1, -1], "600 K": [-3, -3, -3, -3], "900 K": [-5, -5, -5, -4]}, "seebeck_coefficient_with_scattering_by_density_of_states_microvolt_per_K": {"300 K": [7, 7, 7, 7], "600 K": [13, 13, 13, 15], "900 K": [16, 16, 16, 20]}, "seebeck_coefficient_by_axis_microvolt_per_K": {"a": {"300 K": [0, 0, 0, 0], "600 K": [0, 0, 0, 1], "900 K": [-1, -1, -1, 0]}, "c": {"300 K": [-6, -6, -6, -5], "600 K": [-11, -11, -11, -10], "900 K": [-16, -16, -16, -15]}}, "conductivity_over_relaxation_time_1e18_per_ohm_m_s": {"300 K": [330, 330, 330, 330], "600 K": [330, 330, 330, 330], "900 K": [330, 330, 330, 330]}, "conductivity_over_relaxation_time_by_axis_1e18_per_ohm_m_s": {"a": {"300 K": [360, 360, 360, 360], "600 K": [360, 360, 360, 360], "900 K": [360, 360, 360, 360]}, "c": {"300 K": [260, 260, 260, 280], "600 K": [260, 260, 260, 280], "900 K": [260, 260, 260, 280]}}, "undoped_seebeck_coefficient_microvolt_per_K": {"300 K": -1, "600 K": -3, "900 K": -5}, "undoped_seebeck_coefficient_with_scattering_by_density_of_states_microvolt_per_K": {"300 K": 7, "600 K": 13, "900 K": 16}, "undoped_seebeck_coefficient_by_axis_microvolt_per_K": {"a": {"300 K": 0, "600 K": 0, "900 K": -1}, "c": {"300 K": -6, "600 K": -11, "900 K": -16}}, "undoped_conductivity_over_relaxation_time_1e18_per_ohm_m_s": {"300 K": 330, "600 K": 330, "900 K": 330}, "undoped_conductivity_over_relaxation_time_by_axis_1e18_per_ohm_m_s": {"a": {"300 K": 360, "600 K": 360, "900 K": 360}, "c": {"300 K": 260, "600 K": 260, "900 K": 260}}, "undoped_carriers_of_each_sign_per_cm3": {"300 K": 2.9e+21, "600 K": 3e+21, "900 K": 3e+21}, "fermi_level_above_the_conduction_band_bottom_eV": {"300 K": [1.2, 1.2, 1.21, 1.29], "600 K": [1.19, 1.2, 1.2, 1.29], "900 K": [1.19, 1.19, 1.2, 1.28]}, "conductivity_mass_in_electron_masses": {"300 K": [0.57, 0.57, 0.57, 0.58], "600 K": [0.57, 0.57, 0.57, 0.58], "900 K": [0.58, 0.58, 0.58, 0.58]}, "seebeck_mass_in_electron_masses": {"300 K": [0.81, 0.81, 0.82, 0.92], "600 K": [0.81, 0.81, 0.82, 0.92], "900 K": [0.81, 0.81, 0.82, 0.91]}, "highest_power_factor_over_relaxation_time_1e10_W_per_m_K2_s": {"300 K": null, "600 K": 0.27, "900 K": 0.75}, "doping_at_that_power_factor_per_cm3": {"300 K": null, "600 K": 1e+17, "900 K": 1e+17}, "seebeck_coefficient_at_that_power_factor_microvolt_per_K": {"300 K": null, "600 K": -3, "900 K": -5}, "overlap_of_these_bands_eV": 1.83}, "ground_state": {"method": "r²SCAN", "program": "dft", "energy_above_hull_meV_per_atom": 0, "magnetic_order": "none"}, "notes_on_the_results": {"notes": ["The undoped crystal's own electrons and holes change the coefficient by 10 μV/K or more up to 10²¹ per cm³ at 300 K, up to 10²¹ at 600 K and up to 10²¹ at 900 K, and the second set's often at heavier doping and lower temperature too. Those values hang on the overlap, and on giving electrons and holes the same relaxation time. HSE06 gives these bands no gap.", "The bands have an overlap of 1.83 eV, against an overlap of 1.85 eV without spin–orbit coupling. A narrow gap or an overlap can change much with the method, and these results with it.", "Within 0.3 eV of their bottom, the conduction bands have minima at A (one valley). Valleys with a barrier of under 15 meV between them count as one. Where two bands cross, the interpolation can make the crossing look like a valley.", "The sums count the calculated bands' states within 1.2 eV of the band edges, with BoltzTraP2's limit on the Fermi function's argument (fd._FD_XMAX) set to 60. For the second set, our script finds the mean squared velocity at each energy in bins of 0.005 meV, on up to eight randomly shifted k-meshes.", "BoltzTraP2 interpolated the bands from 3,583 k-points that symmetry leaves distinct, and misses further points in and around the overlap by about 1 meV. The crystal's lattice planes lie up to 8.8 Å apart, so each k-point near a band edge was put on a line of 20 across the zone, at right angles to those planes. As a check, the sums were repeated with lines of half as many, and with a Fourier series that is smoother from one line to the next, and on a coarser mesh of the interpolated bands, each time with other random shifts. That changes the given tables of Seebeck coefficients and conductivities by 1% or less, with a coefficient's size taken as at least 86 μV/K and at most 500. Any that it changes by over 5%, or doesn't give, is null, as is an axis's coefficient wherever its conductivity is. So is any mass or power factor that rests on one, or itself changes by over 10%, or whose best doping isn't settled.", "If the real crystal has a gap, even HSE06 may leave it too narrow or closed, since the structure was relaxed without one, which can move the bonds that set it.", "The undoped values hang on the overlap, and the coefficient above all on the assumption that electrons and holes have the same relaxation time. At 300, 600 and 900 K the two sets disagree even in its sign, so the bands alone don't settle it.", "The highest power factor is sought among the dopings of 10¹⁷ to 10²¹ per cm³ that give the coefficient the carriers' own sign, and leave the Fermi level within 0.5 eV of the overlap. At 600 and 900 K it is still rising at one of those limits. At 600 and 900 K its coefficient is under 100 μV/K in size, so the carriers' own conduction of heat would leave a poor thermoelectric."]}, "run_times": {"this_property": ["r²SCAN+SOC single point with band energies, 16 runs (12 atoms, 405 k-points): from 15 s (bands at 30 k-points) to 2.0 min (bands at 243 k-points) on 16 vCPUs, summing to 16 min.", "BoltzTraP2, band interpolation and Boltzmann transport, 3 runs (12 atoms, 32 bands): from 4.8 min (3,078 irreducible k-points) to 6.6 min (3,583 irreducible k-points) on 16 vCPUs, summing to 17 min.", "BoltzTraP2, band interpolation and Boltzmann transport (12 atoms, 32 bands, 3,583 irreducible k-points): 3.4 min on 4 vCPUs (AMD EPYC).", "BoltzTraP2, band interpolation and search for valleys (12 atoms, 32 bands, 678 irreducible k-points): 29 s on 4 vCPUs (Intel Xeon).", "Together these used 9.1 vCPU-hours."]}}